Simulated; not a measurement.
{"formula": "Sr2Ir3", "space_group": "Cmce", "property": "orbital make-up of the electronic states", "method": {"name": "r²SCAN, with Löwdin's projections of the states", "program": "our DFT code", "known_error": "In our tests on 61 crystals, our DFT code and VASP agreed within 0.05 eV on a centre and 1 point on a share nine times in ten, but another choice of orbitals often changes a share by 10 to 60% of itself, and typically moves a centre by 0.1 eV, or by 0.3 for an early metal's d and 0.7 for a metal's p."}, "notes": ["Our DFT code projects the states on free atoms' orbitals, made orthogonal by Löwdin's method, and our own script averages over energy, so counts and shares are approximate.", "A shell's centre is the mean energy of the middle 80% of its filled states, over all its element's atoms, and its marks are the means around their 10% and 90% points. Its count includes its share of the bonds, so a formally empty shell has one too.", "Energies are from the Fermi level, and states are counted down to −12 eV. A shell may have gaps between its marks, so its centre is a mean and needn't be a level. Weight in a distant band can pull a mark far out, and the centre too.", "Densities of states are of both spins, and are converged to about 5%, except beside narrow peaks and in dips. Those at the Fermi level are averaged over about 0.1 eV, so beside a steep edge they take in its tail.", "The rest of the states lies in shells that aren't named, such as most elements' outer s, or in no orbital, as between the atoms. Most metals' empty p shells aren't projected on, so their neighbours' counts and shares take in part of that weight.", "The empty d shell of Sr is projected on for the shares, and not for the counts.", "The d shell of Sr is wide enough to take in part of the neighbours' states, so its weight at the Fermi level can be too high.", "These states are calculated without spin–orbit coupling, which would split Ir 5d."], "structure": {"cell": {"a": 5.172, "b": 10.775, "c": 8.166}, "sites": [["Sr", "8f", 0, 0.156, 0.4047], ["Ir", "4a", 0, 0, 0], ["Ir", "8e", 0.25, 0.4141, 0.25]], "relaxed_in": "r²SCAN", "starting_structure": "a calculated one from the Alexandria database"}, "values": {"filled_shells": {"Ir 5d": {"electrons_per_atom": 8.2, "centre_eV": -2.65, "lower_mark_eV": -4.7, "upper_mark_eV": -0.6}}, "states_at_the_fermi_level_per_eV_per_atom": 0.55, "mean_states_per_eV_per_atom_in_ranges_from_the_fermi_level": {"−1.5 to 0 eV": 0.92, "−0.3 to 0 eV": 0.64, "0 to 0.3 eV": 0.78, "0 to 1.5 eV": 0.6}, "shares_at_the_fermi_level_percent": {"Ir 5d": 82, "Sr 4d": 9, "the rest": 9}, "states_at_the_fermi_level_per_eV_per_atom_of_its_element": {"Sr 4d": 0.12, "Ir 5d": 0.75}}, "ground_state": {"method": "r²SCAN", "program": "our DFT code", "energy_above_hull_meV_per_atom": 41, "magnetic_order": "none"}, "notes_on_the_results": {"notes": ["Within 1.5 eV of the Fermi level the density of states, per eV and atom and averaged over about 0.1 eV, is highest (1.16) at −0.45 eV. Within 1.5 eV of the Fermi level it is lowest (0.40) at +1.00 eV."]}, "run_times": {"this_property": ["Our DFT code, r²SCAN single point with density of states, 2 runs (10 atoms, 320 k-points, 1,568-point k-mesh for the density of states): 32 to 36 s each on 16 vCPUs (AMD EPYC).", "Of these, the runs added for the analysis of the shells (methods run: r²SCAN) used 8.5 vCPU-minutes.", "Of these, the runs added for the analysis of the Fermi level (methods run: r²SCAN) used 9.6 vCPU-minutes.", "A calculation may also rest on runs that weren't added for it."]}}